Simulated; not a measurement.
{"title": "an adsorbed PtO taking O from the terrace, and leaving as PtO₂, on Pt(111) with 4 O on the cell's terrace", "sort": "a metal adatom's uptake of a ligand, and its desorption", "process": "chemical etching, by neutral molecules or atoms in a vacuum, with no ions, light or solvent", "equation": "*PtO + *O → PtO₂(g)", "notation": "A star marks an atom or group that is bound to the metal, and (g) one molecule in the gas. The adatom is written with every ligand that touches it, whether or not that also touches the terrace.", "surface": "Pt(111), with one Pt adatom as *PtO, and 4 further O on the terrace in each cell (3.7 per nm²). A learned potential relaxed 240 arrangements, and DFT 3 of the lowest that have just those ligands on the adatom, a further O near it and a whole terrace. The lowest that kept those ligands and the terrace in DFT began the search for paths. But the energies count from a form that r²SCAN+rVV10 puts about 0.29 eV lower. It came from a later check, which compared the minima that DFT had already met with any new ones that a learned potential proposed and DFT relaxed, with the further O at any distance. Another may be lower still.", "series": [{"series": "A metal's adatom takes a ligand from the terrace and desorbs (the element that it takes: O; the atoms of that element that it already has: 1; its other ligands, which are O atoms: 0; the atoms of that element on the cell's terrace: 4)", "what_changes": "the metal and its face", "here": "Pt on Pt(111)"}, {"series": "A metal's adatom takes a ligand from the terrace and desorbs (the metal and its face: Pt on Pt(111); the atoms of that element that it already has: 1; its other ligands, which are O atoms: 0; the atoms of that element on the cell's terrace: 4)", "what_changes": "the element that it takes", "here": "O"}, {"series": "A metal's adatom takes a ligand from the terrace and desorbs (the metal and its face: Pt on Pt(111); the element that it takes: O; the atoms of that element that it already has: 1; its other ligands, which are O atoms: 0)", "what_changes": "the atoms of that element on the cell's terrace", "here": 4}], "method": {"slab": "The slab was cut from the bulk crystal, with 4 atomic layers. The lowest 2 are held at the bulk's places. For this record DFT relaxed all but the 32 held atoms of the slab's 70 (Pt₆₅O₅), in a periodic cell of 11.10 by 11.10 Å at 120° (1.07 nm²) that is 22.5 Å high.", "dft": "Plane-wave PAW DFT, with a cutoff of 570 eV (around which the plane waves fade out), a 3×3 mesh of k-points centred on Γ, Gaussian smearing of 0.2 eV and a dipole correction. Each gas is one molecule in a box, at the same cutoff. Structures were converged on r²SCAN+rVV10's own forces, to 0.03 eV/Å unless a doubt says otherwise, by our optimiser, in which a learned potential only chooses the next point. Each energy is then a single point with a search for lower electronic states, magnetic ones included. The values in rev-vdW-DF2 and RPBE are such single points on r²SCAN+rVV10's structures, and not those methods' own minima or saddles. RPBE has no dispersion term, so can put a state that dispersion binds, as it does a large adsorbed molecule, far too high.", "search": "Paths were searched with the potential PET-MAD (PET-MAD-S 1.6, learned from r²SCAN without spin), with D3(BJ) added. From 4 choices of reacting atoms it relaxed 380 poses with the bonds half made, tried to climb from 6 of them to saddles, and drove the bonds from 40 other starts, and found 41 paths, repeats included. The choices were of these sorts: with O pulled along the terrace; with O pulled off the terrace. 3 of the lowest paths were then tried in DFT. Each saddle has a negative curvature in DFT, and was followed down on both sides. A lower path, or another reaction altogether, may exist. Beside those counts, a second search from 44 new starts, with another learned potential, offered DFT one further path. The path from those searches leaves out a move of over 1 Å on the terrace. So a learned potential tried 268 hops, turns and uptakes, in search of a whole route, with any minima that the terrace's symmetry or an exchange of like atoms relates taken as one. DFT sized 1 route, by a few steps of relaxation at new minima, and across the proposed modes of new saddles. The record gives the best that DFT then followed, with each saddle converged and followed down on both sides. Not every saddle's vibrations were calculated, and at those without, only a few directions were tested for a second negative curvature.", "zero_point_terms": "They are harmonic, from the vibrations of 8 atoms at and around the reacting bonds, with all the others held.", "warnings": "The optimiser's points go through the program's interface for dynamics, which can warn of a trajectory's energy whenever the search jumps to an unrelated structure. A real change of electronic state at a given structure shows against its single point, and is then listed as a doubt."}, "known_errors": ["This sort of step hasn't been checked against measurements. In a related check of 14 measured bonds of H, O, Cl and I atoms to metals, r²SCAN+rVV10 overbound by a mean 12% (28% in the four with a halogen), where RPBE erred by 5%.", "In 25 such steps whose site and path were searched again, from other seeds and harder, the barrier moved by a mean 0.09 eV (16%). It fell by 0.1 to 0.2 eV in four, and rose by 0.1 to 0.5 eV in six. ", "Energies are electronic ones, extrapolated to no smearing, with no zero-point, thermal or entropy terms and no spin–orbit coupling. They hold for this slab and coverage, and the slab's size wasn't varied for this case.", "The adatom stands for one that a step edge, an ion or earlier etching has supplied, and the cost of making it isn't included. Real metals often etch through a thicker reacted layer, or as dimers and trimers, which weren't calculated."], "doubts": ["Some of these results are doubtful; see the notes after them."], "reacting_bonds": {"mechanism_searched": "The adatom binds one more O, which may also stay bound to the terrace. The path ends at the adsorbed PtO₂, if that has a minimum, and the desorption is then given only as an energy.", "bonds_to_form": ["Pt65–O68"], "bonds_free_to_break_or_stay": ["Pt55–O68", "Pt56–O68", "Pt60–O68"]}, "outcome": "6 saddles were found on the path. The step's largest rise is from the path's end to the products apart. The barrier's saddle is that of the approach across the terrace, with the new bond's atoms still 4.4 Å apart. The new bond forms over another saddle than the barrier's, which r²SCAN+rVV10 puts at +0.76 eV from the surface before the step. At the path's end the new ligand is on 1 terrace atom.", "values": [{"quantity": "barrier", "definition": "The energy of saddle 1 less that of the surface before the step. It's the path's largest rise from a minimum to a later saddle. Each method takes its own largest such value, among the sound states that it calculated, so in rev-vdW-DF2 and RPBE it's from the surface before the step to saddle 5.", "eV": {"r²SCAN+rVV10": 0.85, "rev-vdW-DF2": 0.86, "RPBE": 0.99}, "agreement": "The slab's 2 methods with dispersion span 0.01 eV, or 1% of r²SCAN+rVV10's value.", "zero_point_term_to_add_eV": {"r²SCAN+rVV10": -0.03}}, {"quantity": "reverse barrier", "definition": "The energy of saddle 1 less that of the path's end. It's the largest such rise on the way back from the path's end, from a minimum that has the new bond, and before any clearly lower one that lacks it. Each method takes its own largest such value, among the sound states that it calculated, so in rev-vdW-DF2 and RPBE it's from the path's end to saddle 5.", "eV": {"r²SCAN+rVV10": 1.35, "rev-vdW-DF2": 1.38, "RPBE": 1.39}, "agreement": "The slab's 2 methods with dispersion span 0.03 eV, or 2% of r²SCAN+rVV10's value.", "zero_point_term_to_add_eV": {"r²SCAN+rVV10": -0.03}}, {"quantity": "largest rise", "definition": "Each method's own largest rise from one state to a later one, between the reactants and the products, among the states that it calculated. In r²SCAN+rVV10 it's from the path's end to the products apart.", "eV": {"r²SCAN+rVV10": 3.16, "rev-vdW-DF2": 2.55, "RPBE": 1.31}, "agreement": "The slab's 2 methods with dispersion span 0.61 eV, or 19% of r²SCAN+rVV10's value.", "zero_point_term_to_add_eV": {"r²SCAN+rVV10": -0.04}}, {"quantity": "reaction energy", "definition": "The energy of the products apart less that of the surface before the step. It's negative where the step releases energy. The surface after is the lowest of 3 relaxed forms.", "eV": {"r²SCAN+rVV10": 2.66, "rev-vdW-DF2": 2.03, "RPBE": 0.91}, "agreement": "The slab's 2 methods with dispersion agree on the sign, and span 0.63 eV, or 24% of r²SCAN+rVV10's value. RPBE, without dispersion, has the same sign as r²SCAN+rVV10.", "zero_point_term_to_add_eV": {"r²SCAN+rVV10": -0.03}}, {"quantity": "reaction energy before anything leaves", "definition": "The energy of the path's end less that of the surface before the step. The path's end may not be the adsorbed product's lowest form.", "eV": {"r²SCAN+rVV10": -0.5, "rev-vdW-DF2": -0.52, "RPBE": -0.4}, "agreement": "The slab's 2 methods with dispersion agree on the sign, and span 0.02 eV, or 4% of r²SCAN+rVV10's value. RPBE, without dispersion, has the same sign as r²SCAN+rVV10.", "zero_point_term_to_add_eV": {"r²SCAN+rVV10": 0.0}}, {"quantity": "desorption energy of what leaves", "definition": "The energy of the products apart less that of the path's end. It includes the surface's relaxation afterwards, and no barrier to it was searched for. The path's end may not be the adsorbed product's lowest form.", "eV": {"r²SCAN+rVV10": 3.16, "rev-vdW-DF2": 2.55, "RPBE": 1.31}, "agreement": "The slab's 2 methods with dispersion agree on the sign, and span 0.61 eV, or 19% of r²SCAN+rVV10's value. RPBE, without dispersion, has the same sign as r²SCAN+rVV10.", "zero_point_term_to_add_eV": {"r²SCAN+rVV10": -0.04}}], "rate_constants": {"about": "log₁₀ of rates in s⁻¹ over one saddle at one site, by harmonic transition-state theory. Each takes its method's energies, and r²SCAN+rVV10's quantum vibrations of the atoms that the zero-point terms cover, with those under 50 cm⁻¹ raised to that. The spread is that of the methods with dispersion. It isn't the whole error, since tunnelling, other paths, anharmonic motion and the other atoms' entropy are left out. None is given where a barrier is too low for the theory, or from a molecule that the method binds by under 3kT. They haven't been checked against measurements, and aren't rates of growth or etching.", "tables": [{"of": "From the surface before the step over saddle 1. The products lie above this saddle, so the whole step can be far slower. In rev-vdW-DF2 and RPBE another of the path's rises is larger, so there the step can be slower than this.", "rates": [{"celsius": 25, "log10_per_second": {"r²SCAN+rVV10": -1.0, "rev-vdW-DF2": 1.5, "RPBE": 2.8}, "spread_in_decades": 2.5}, {"celsius": 250, "log10_per_second": {"r²SCAN+rVV10": 5.2, "rev-vdW-DF2": 6.6, "RPBE": 7.3}, "spread_in_decades": 1.4}, {"celsius": 600, "log10_per_second": {"r²SCAN+rVV10": 8.5, "rev-vdW-DF2": 9.3, "RPBE": 9.7}, "spread_in_decades": 0.8}]}, {"of": "Backwards from the path's end over saddle 1. In rev-vdW-DF2 and RPBE another of the path's rises is larger, so there the step can be slower than this.", "rates": [{"celsius": 25, "log10_per_second": {"r²SCAN+rVV10": -9.3, "rev-vdW-DF2": -7.1, "RPBE": -3.7}, "spread_in_decades": 2.2}, {"celsius": 250, "log10_per_second": {"r²SCAN+rVV10": 0.6, "rev-vdW-DF2": 1.8, "RPBE": 3.7}, "spread_in_decades": 1.2}, {"celsius": 600, "log10_per_second": {"r²SCAN+rVV10": 5.8, "rev-vdW-DF2": 6.5, "RPBE": 7.7}, "spread_in_decades": 0.7}]}]}, "notes": ["In the surface after the step the other adsorbed O atoms are in the lowest arrangement that was relaxed for this record, so the energies to the gas include their rearranging.", "A separate search found no form of the adsorbed product that lies more than 0.05 eV below the path's end in r²SCAN+rVV10."], "states": {"about": "All of these are r²SCAN+rVV10's, unless a key names another method. An atom's number is its place in the cell, and a bonded neighbour is any atom within about 1.3 times the sum of the covalent radii, which at a saddle can be a mere contact. Energies count from the surface before the step, with any arriving gas far away. An imaginary wavenumber is from DFT's curvature along a direction that the optimiser's model gave, so its size is a lower limit. Atoms' moments are Hirshfeld's. Where a molecule has no bound empty level, its LUMO is a state of its box. A d band's centre is taken from 10 eV below the Fermi level to 5 eV above. The dipole is the whole cell's, and is positive where its positive end is on top.", "in_order": [{"state": "the surface before the step", "is": "a minimum", "energy_eV": 0.0, "lengths_Å": {"Pt65–O68": 5.57, "Pt55–O68": 2.01, "Pt56–O68": 4.35, "Pt60–O68": 3.51}, "bonded_neighbours_Å": {"Pt55": "O68 2.01, 9 Pt at 2.60 to 2.92", "Pt56": "10 Pt at 2.52 to 2.86", "Pt60": "9 Pt at 2.69 to 2.81", "Pt65": "O66 1.72, Pt56 2.52, Pt57 2.53, Pt53 2.53", "O68": "Pt55 2.01, Pt59 2.02, Pt54 2.02"}, "bader_charges_e": {"Pt55": 0.25, "Pt56": 0.0, "Pt60": -0.04, "Pt65": 0.56, "O68": -0.73}, "work_function_eV": 6.44, "d_band_centres_from_the_fermi_level_eV": {"Pt55": -2.95, "Pt56": -2.98, "Pt60": -2.54, "Pt65": -3.05}, "dipole_e_Å": -0.37}, {"state": "the path's start", "is": "a minimum", "energy_eV": 0.0, "lengths_Å": {"Pt65–O68": 5.57, "Pt55–O68": 2.01, "Pt56–O68": 4.35, "Pt60–O68": 3.51}}, {"state": "saddle 1", "is": "a saddle", "energy_eV": 0.85, "lengths_Å": {"Pt65–O68": 4.42, "Pt55–O68": 1.96, "Pt56–O68": 3.57, "Pt60–O68": 2.42}, "angles_deg": {"Pt55–O68–Pt65": 82, "Pt56–O68–Pt65": 35, "Pt60–O68–Pt65": 59}, "imaginary_wavenumber_per_cm": 147, "bonded_neighbours_Å": {"Pt55": "O68 1.96, 9 Pt at 2.62 to 2.91", "Pt56": "10 Pt at 2.52 to 2.85", "Pt60": "9 Pt at 2.70 to 2.83", "Pt65": "O66 1.72, Pt56 2.52, Pt57 2.53, Pt53 2.54", "O68": "Pt55 1.96, Pt59 2.00"}, "bader_charges_e": {"Pt55": 0.29, "Pt56": -0.01, "Pt60": 0.08, "Pt65": 0.57, "O68": -0.67}, "work_function_eV": 6.5, "dipole_e_Å": -0.41, "other_bonds_since_the_reactants": "Pt54–O68 parted"}, {"state": "intermediate 1", "is": "a minimum", "energy_eV": 0.76, "lengths_Å": {"Pt65–O68": 4.2, "Pt55–O68": 2.02, "Pt56–O68": 3.37, "Pt60–O68": 2.04}, "other_bonds_since_the_reactants": "Pt54–O68 parted"}, {"state": "saddle 2", "is": "a saddle", "energy_eV": 0.83, "lengths_Å": {"Pt65–O68": 3.88, "Pt55–O68": 1.97, "Pt56–O68": 3.1, "Pt60–O68": 1.98}, "angles_deg": {"Pt55–O68–Pt65": 102, "Pt56–O68–Pt65": 41, "Pt60–O68–Pt65": 73}, "imaginary_wavenumber_per_cm": 135, "bonded_neighbours_Å": {"Pt55": "O68 1.97, 9 Pt at 2.66 to 2.91", "Pt56": "10 Pt at 2.53 to 2.86", "Pt60": "O68 1.98, 9 Pt at 2.74 to 2.85", "Pt65": "O66 1.72, Pt53 2.53, Pt57 2.53, Pt56 2.53", "O68": "Pt55 1.97, Pt60 1.98"}, "bader_charges_e": {"Pt55": 0.28, "Pt56": 0.0, "Pt60": 0.26, "Pt65": 0.56, "O68": -0.68}, "work_function_eV": 6.51, "dipole_e_Å": -0.41, "other_bonds_since_the_reactants": "Pt54–O68 and Pt59–O68 parted"}, {"state": "intermediate 2", "is": "a minimum", "energy_eV": 0.25, "lengths_Å": {"Pt65–O68": 3.24, "Pt55–O68": 2.0, "Pt56–O68": 2.05, "Pt60–O68": 2.01}, "other_bonds_since_the_reactants": "Pt54–O68 and Pt59–O68 parted"}, {"state": "saddle 3", "is": "a saddle", "energy_eV": 0.85, "lengths_Å": {"Pt65–O68": 3.24, "Pt55–O68": 2.0, "Pt56–O68": 2.05, "Pt60–O68": 2.01}, "angles_deg": {"Pt55–O68–Pt65": 147, "Pt56–O68–Pt65": 53, "Pt60–O68–Pt65": 97}, "imaginary_wavenumber_per_cm": 140, "bonded_neighbours_Å": {"Pt55": "O68 2.00, 9 Pt at 2.68 to 3.01", "Pt56": "O68 2.05, 10 Pt at 2.57 to 3.01", "Pt60": "O68 2.01, 9 Pt at 2.71 to 2.96", "Pt65": "O66 1.72, Pt53 2.52, Pt57 2.52, Pt56 2.57", "O68": "Pt55 2.00, Pt60 2.01, Pt56 2.05"}, "bader_charges_e": {"Pt55": 0.25, "Pt56": 0.23, "Pt60": 0.24, "Pt65": 0.57, "O68": -0.74}, "work_function_eV": 6.51, "dipole_e_Å": -0.41, "other_bonds_since_the_reactants": "Pt54–O68, Pt59–O68 and Pt63–O70 parted"}, {"state": "intermediate 3", "is": "a minimum", "energy_eV": 0.66, "lengths_Å": {"Pt65–O68": 3.25, "Pt55–O68": 2.01, "Pt56–O68": 2.06, "Pt60–O68": 2.0}, "other_bonds_since_the_reactants": "Pt54–O70 formed, and Pt54–O68, Pt59–O68 and Pt63–O70 parted"}, {"state": "saddle 4", "is": "a saddle", "energy_eV": 0.75, "lengths_Å": {"Pt65–O68": 3.26, "Pt55–O68": 2.01, "Pt56–O68": 2.06, "Pt60–O68": 2.0}, "angles_deg": {"Pt55–O68–Pt65": 146, "Pt56–O68–Pt65": 52, "Pt60–O68–Pt65": 96}, "imaginary_wavenumber_per_cm": 122, "bonded_neighbours_Å": {"Pt55": "O68 2.01, 9 Pt at 2.67 to 2.99", "Pt56": "O68 2.06, 10 Pt at 2.57 to 2.99", "Pt60": "O68 2.00, 9 Pt at 2.71 to 2.96", "Pt65": "O66 1.72, Pt53 2.51, Pt57 2.52, Pt56 2.57", "O68": "Pt60 2.00, Pt55 2.01, Pt56 2.06"}, "bader_charges_e": {"Pt55": 0.25, "Pt56": 0.23, "Pt60": 0.24, "Pt65": 0.57, "O68": -0.74}, "work_function_eV": 6.51, "dipole_e_Å": -0.41, "other_bonds_since_the_reactants": "Pt54–O70 formed, and Pt54–O68, Pt58–O70, Pt59–O68 and Pt63–O70 parted"}, {"state": "intermediate 4", "is": "a minimum", "energy_eV": 0.09, "lengths_Å": {"Pt65–O68": 3.22, "Pt55–O68": 2.03, "Pt56–O68": 2.03, "Pt60–O68": 2.0}, "other_bonds_since_the_reactants": "Pt54–O70 and Pt55–O70 formed, and Pt54–O68, Pt58–O70, Pt59–O68 and Pt63–O70 parted"}, {"state": "saddle 5", "is": "a saddle", "energy_eV": 0.81, "lengths_Å": {"Pt65–O68": 3.67, "Pt55–O68": 2.04, "Pt56–O68": 2.01, "Pt60–O68": 2.01}, "angles_deg": {"Pt55–O68–Pt65": 147, "Pt56–O68–Pt65": 50, "Pt60–O68–Pt65": 94}, "imaginary_wavenumber_per_cm": 216, "bonded_neighbours_Å": {"Pt55": "O68 2.04, O70 2.04, 9 Pt at 2.63 to 3.03", "Pt56": "O68 2.01, 10 Pt at 2.64 to 3.08", "Pt60": "O68 2.01, 9 Pt at 2.70 to 3.01", "Pt65": "O66 1.77, Pt57 2.49, Pt53 2.50, Pt56 2.84, Pt58 2.99", "O68": "Pt60 2.01, Pt56 2.01, Pt55 2.04"}, "bader_charges_e": {"Pt55": 0.48, "Pt56": 0.2, "Pt60": 0.24, "Pt65": 0.48, "O68": -0.74}, "moments_muB": {"cell": 0.29, "Pt55": 0.0, "Pt56": 0.01, "Pt60": 0.0, "Pt65": 0.21, "O68": 0.0}, "work_function_eV": 6.16, "dipole_e_Å": -0.2, "other_bonds_since_the_reactants": "Pt54–O70, Pt55–O70 and Pt58–Pt65 formed, and Pt54–O68, Pt58–O70, Pt59–O68 and Pt63–O70 parted"}, {"state": "intermediate 5", "is": "a minimum", "energy_eV": 0.32, "lengths_Å": {"Pt65–O68": 3.61, "Pt55–O68": 2.04, "Pt56–O68": 2.01, "Pt60–O68": 2.01}, "other_bonds_since_the_reactants": "Pt54–O70, Pt55–O70, Pt58–Pt65 and Pt58–O66 formed, and Pt54–O68, Pt58–O70, Pt59–O68 and Pt63–O70 parted"}, {"state": "saddle 6", "is": "a saddle", "energy_eV": 0.76, "lengths_Å": {"Pt65–O68": 2.77, "Pt55–O68": 2.62, "Pt56–O68": 1.99, "Pt60–O68": 2.01}, "angles_deg": {"Pt55–O68–Pt65": 146, "Pt56–O68–Pt65": 70, "Pt60–O68–Pt65": 108}, "imaginary_wavenumber_per_cm": 190, "bonded_neighbours_Å": {"Pt55": "O70 2.03, 9 Pt at 2.66 to 2.90", "Pt56": "O68 1.99, 10 Pt at 2.70 to 2.94", "Pt60": "O68 2.01, 9 Pt at 2.71 to 2.87", "Pt65": "O66 1.89, Pt57 2.51, Pt53 2.58, Pt56 2.80", "O68": "Pt56 1.99, Pt60 2.01"}, "bader_charges_e": {"Pt55": 0.31, "Pt56": 0.24, "Pt60": 0.24, "Pt65": 0.46, "O68": -0.74}, "work_function_eV": 5.81, "dipole_e_Å": 0.0, "other_bonds_since_the_reactants": "Pt54–O70, Pt55–O70 and Pt58–O66 formed, and Pt54–O68, Pt58–O70, Pt59–O68 and Pt63–O70 parted"}, {"state": "the path's end", "is": "a minimum", "energy_eV": -0.5, "lengths_Å": {"Pt65–O68": 1.88, "Pt55–O68": 3.8, "Pt56–O68": 1.97, "Pt60–O68": 3.53}, "bonded_neighbours_Å": {"Pt55": "O70 2.02, 9 Pt at 2.67 to 2.86", "Pt56": "O68 1.97, 10 Pt at 2.72 to 3.10", "Pt60": "9 Pt at 2.74 to 2.79", "Pt65": "O68 1.88, O66 1.88, Pt53 2.59, Pt57 2.59, Pt56 3.10", "O68": "Pt65 1.88, Pt56 1.97"}, "bader_charges_e": {"Pt55": 0.26, "Pt56": 0.33, "Pt60": -0.04, "Pt65": 0.76, "O68": -0.73}, "moments_muB": {"cell": 0.48, "Pt55": 0.0, "Pt56": 0.04, "Pt60": 0.0, "Pt65": 0.29, "O68": 0.22}, "work_function_eV": 5.88, "dipole_e_Å": -0.04, "other_bonds_since_the_reactants": "Pt54–O70, Pt55–O70 and Pt58–O66 formed, and Pt54–O68, Pt56–Pt65, Pt58–O70, Pt59–O68 and Pt63–O70 parted"}, {"state": "the surface after the step", "is": "a minimum", "bonded_neighbours_Å": {"Pt55": "O70 2.02, 9 Pt at 2.64 to 2.94", "Pt56": "O70 2.02, 9 Pt at 2.64 to 2.94", "Pt60": "O70 2.01, 9 Pt at 2.67 to 2.90"}, "bader_charges_e": {"Pt55": 0.23, "Pt56": 0.23, "Pt60": 0.24}, "work_function_eV": 5.89, "dipole_e_Å": -0.05}, {"state": "the leaving gas", "is": "a molecule of PtO₂", "lengths_Å": {"Pt65–O68": 1.69}, "bonded_neighbours_Å": {"Pt65": "O68 1.69, O66 1.69", "O68": "Pt65 1.69"}, "bader_charges_e": {"Pt65": 1.16, "O68": -0.58}, "homo_lumo_gap_eV": {"r²SCAN+rVV10": 2.08}}]}, "structures": {"about": "Positions in Å of the reacting groups and the atoms that hold them, with the vacuum along +z. The minima and saddles are r²SCAN+rVV10's. The slab is periodic in its plane, so two bonded atoms may be printed a cell apart.", "the path's start": "Pt53 2.77 6.40 12.88; Pt54 1.38 8.75 12.83; Pt55 5.46 1.65 12.81; Pt56 4.16 4.03 12.86; Pt57 5.56 6.40 12.88; Pt58 4.16 8.75 12.78; Pt59 8.26 1.74 12.93; Pt60 6.90 4.06 12.74; Pt65 4.17 5.60 14.84; O66 4.18 5.59 16.56; O68 6.84 0.78 13.99", "saddle 1": "Pt53 2.75 6.46 12.87; Pt54 1.38 8.85 12.74; Pt55 5.48 1.68 12.90; Pt56 4.13 4.05 12.85; Pt57 5.56 6.41 12.88; Pt58 4.17 8.76 12.79; Pt59 8.21 1.70 12.88; Pt60 6.91 4.07 12.76; Pt65 4.13 5.63 14.82; O66 4.14 5.63 16.55; O68 6.82 2.16 14.24", "saddle 2": "Pt53 2.76 6.42 12.85; Pt54 1.39 8.78 12.77; Pt55 5.55 1.53 12.92; Pt56 4.15 4.02 12.82; Pt57 5.57 6.37 12.88; Pt58 4.20 8.71 12.80; Pt59 8.25 1.56 12.78; Pt60 6.96 4.00 12.82; Pt65 4.12 5.59 14.81; O66 4.10 5.57 16.53; O68 6.56 2.64 14.20", "saddle 3": "Pt53 2.71 6.41 12.81; Pt54 1.35 8.75 12.77; Pt55 5.54 1.44 12.85; Pt56 4.05 4.05 12.98; Pt57 5.53 6.39 12.87; Pt58 4.12 8.77 12.84; Pt59 8.26 1.55 12.84; Pt60 7.00 4.01 12.80; Pt65 4.07 5.82 14.85; O66 4.03 6.01 16.56; O68 5.61 3.12 13.94", "saddle 4": "Pt53 2.75 6.42 12.82; Pt54 1.42 8.74 12.91; Pt55 5.58 1.48 12.77; Pt56 4.07 4.05 13.00; Pt57 5.56 6.39 12.87; Pt58 4.21 8.79 12.75; Pt59 8.39 1.56 12.87; Pt60 7.03 4.01 12.80; Pt65 4.11 5.84 14.85; O66 4.08 6.05 16.57; O68 5.65 3.11 13.94", "saddle 5": "Pt53 2.66 6.41 12.72; Pt54 1.37 8.73 12.79; Pt55 5.45 1.52 12.89; Pt56 4.02 4.19 13.13; Pt57 5.60 6.37 12.74; Pt58 4.16 8.83 12.84; Pt59 8.39 1.62 12.87; Pt60 7.01 4.01 12.79; Pt65 4.12 6.52 14.74; O66 4.15 8.15 15.44; O68 5.58 3.25 13.98", "saddle 6": "Pt53 2.66 6.44 12.75; Pt54 1.35 8.74 12.84; Pt55 5.47 1.61 12.82; Pt56 4.04 4.13 12.93; Pt57 5.63 6.47 12.64; Pt58 4.15 8.79 12.92; Pt59 8.33 1.64 12.90; Pt60 6.91 4.09 12.83; Pt65 4.29 6.25 14.74; O66 4.14 8.13 14.82; O68 5.51 3.81 14.24", "the path's end": "Pt53 2.72 6.43 12.72; Pt54 1.35 8.77 12.83; Pt55 5.50 1.64 12.84; Pt56 4.16 4.00 12.98; Pt57 5.60 6.43 12.72; Pt58 4.16 8.86 12.89; Pt59 8.36 1.66 12.89; Pt60 6.94 4.02 12.74; Pt65 4.16 6.46 14.87; O66 4.16 8.34 14.80; O68 4.17 4.58 14.86"}, "notes_on_the_results": {"doubts": ["The program warned of the electronic state or energy of the surface before the step (unconfirmed nonmagnetic state).", "The program warned of the electronic state or energy of the surface after the step (unconfirmed nonmagnetic state).", "The program warned of the electronic state or energy of the path's start (unconfirmed nonmagnetic state).", "The program warned of the electronic state or energy of saddle 1 (unconfirmed nonmagnetic state).", "The program warned of the electronic state or energy of intermediate 1 (unconfirmed nonmagnetic state).", "The program warned of the electronic state or energy of saddle 2 (unconfirmed nonmagnetic state).", "The program warned of the electronic state or energy of saddle 3 (unconfirmed nonmagnetic state).", "The program warned of the electronic state or energy of saddle 4 (unconfirmed nonmagnetic state).", "The program warned of the electronic state or energy of intermediate 4 (unconfirmed nonmagnetic state).", "The single point of saddle 5 has a force of 0.27 eV/Å, where the run that made its structure had 0.01. That run had no spin, and the single point has moments.", "The program warned of the electronic state or energy of saddle 6 (unconfirmed nonmagnetic state).", "The single point of the path's end has a force of 0.18 eV/Å, where the run that made its structure had 0.02. That run had no spin, and the single point has moments."]}, "run_times": ["search for an adatom's site with the learned potential PET-MAD and D3(BJ), 2 runs (70 atoms): 403 to 523 s each on 16 vCPUs (AMD EPYC).", "r²SCAN+rVV10 relaxation, with the learned potential PET-MAD choosing the steps, 14 runs (67 to 70 atoms): 125 to 1,302 s each on 16 vCPUs (AMD EPYC, AMD EPYC 9755, Intel Xeon).", "r²SCAN+rVV10 single point, with a search for lower electronic states, 28 runs (67 to 70 atoms): 903 to 4,810 s each on 16 vCPUs (AMD EPYC, AMD EPYC 9755, Intel Xeon, Intel Xeon 6975P-C).", "r²SCAN+rVV10 relaxations of a molecule in the DFT code, from several shapes and spins (3 atoms): 3,274 s on 8 vCPUs (AMD EPYC).", "starts for a second search with the learned potential PET-MAD and D3(BJ), 2 runs (70 atoms): 187 to 207 s each on 8 vCPUs (AMD EPYC).", "searches for saddles and their ends with a learned potential, and not DFT, 7 runs (70 atoms): 14 to 159 s each on one shared H100.", "single points on a second search's paths with the learned potential PET-MAD and D3(BJ), 2 runs (70 atoms): 21 to 54 s each on 4 vCPUs (AMD EPYC, Intel Xeon).", "search for the step's paths with the learned potential PET-MAD and D3(BJ), 2 runs (70 atoms): 1,163 to 1,264 s each on 16 vCPUs (AMD EPYC).", "r²SCAN+rVV10 search for saddles and their ends in the DFT code, with the learned potential PET-MAD choosing the steps, 2 runs (70 atoms): 1,688 to 12,229 s each on 16 vCPUs (AMD EPYC, AMD EPYC 9755).", "relaxations with the learned potential PET-MAD and D3(BJ) (67 atoms): 341 s on 8 vCPUs (AMD EPYC).", "r²SCAN+rVV10 relaxation of a molecule in the DFT code, with the learned potential PET-MAD choosing the steps, 2 runs (3 atoms): 22 to 23 s each on 8 vCPUs (AMD EPYC).", "r²SCAN+rVV10 single point of a molecule in the DFT code, with a search for lower electronic states, 2 runs (3 atoms): 42 to 64 s each on 8 vCPUs (AMD EPYC, Intel Xeon).", "rev-vdW-DF2 single point of a molecule in the DFT code, with a search for lower electronic states (3 atoms): 20 s on 8 vCPUs (AMD EPYC).", "RPBE single point of a molecule in the DFT code, with a search for lower electronic states (3 atoms): 10 s on 8 vCPUs (AMD EPYC).", "rev-vdW-DF2 single point, with a search for lower electronic states, 2 runs (70 atoms): 656 to 674 s each on 16 vCPUs (AMD EPYC 9755).", "RPBE single point, with a search for lower electronic states, 2 runs (70 atoms): 635 to 723 s each on 16 vCPUs (AMD EPYC 9755).", "rev-vdW-DF2 single points on 3 structures in the DFT code, with a search for lower electronic states (70 atoms): 1,339 s on 16 vCPUs (AMD EPYC).", "RPBE single points on 3 structures in the DFT code, with a search for lower electronic states (70 atoms): 1,078 s on 16 vCPUs (AMD EPYC).", "r²SCAN+rVV10 force constants by finite differences in the DFT code, 6 runs (67 to 70 atoms): 1,274 to 3,986 s each on 16 vCPUs (AMD EPYC, AMD EPYC 9755, Intel Xeon, Intel Xeon 6975P-C).", "r²SCAN+rVV10 force constants by finite differences in the DFT code (3 atoms): 51 s on 8 vCPUs (AMD EPYC).", "relaxations with a learned potential, and not DFT (70 atoms): 1 s on one shared H100.", "r²SCAN+rVV10 rough relaxation of a proposed saddle across its mode in the DFT code, with the learned potential PET-MAD choosing the steps, 6 runs (70 atoms): 178 to 258 s each on 16 vCPUs (AMD EPYC 9755).", "r²SCAN+rVV10 rough relaxation of a proposed minimum in the DFT code, with the learned potential PET-MAD choosing the steps, 5 runs (70 atoms): 189 to 243 s each on 16 vCPUs (AMD EPYC 9755).", "rev-vdW-DF2 single points on 7 structures in the DFT code, with a search for lower electronic states (70 atoms): 3,618 s on 16 vCPUs (Intel Xeon 6975P-C).", "RPBE single points on 7 structures in the DFT code, with a search for lower electronic states (70 atoms): 2,661 s on 16 vCPUs (AMD EPYC)."]}